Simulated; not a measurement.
{"formula": "Ag2Cr3TaS8", "space_group": "Pmna", "property": "effective masses", "method": {"name": "r²SCAN without spin–orbit coupling or phonons, as the bare bands' conductivity masses, averaged over each edge's carriers at 300 K", "program": "The DFT code and BoltzTraP2 26.3.1", "known_error": "We have no test on magnets, whose masses depend strongly on the functional."}, "notes": ["A carrier's mass is the harmonic mean over directions.", "The distance to the next band is the least at one k-point, among the states within 0.1 eV of the edge.", "The moments are held in their order, which a real crystal may have lost at 300 K. Another order, even of nearly the same energy, can halve or double a heavy mass.", "The remaining notes are on the crystal's structure and ground state.", "r²SCAN can choose the wrong magnetic order, or give one to a crystal that really has none."], "caution": "Some of these results are doubtful; see the notes after them.", "structure": {"cell": {"a": 7.307, "b": 7.203, "c": 10.254}, "sites": [["Ag", "4h", 0, 0.2312, 0.373], ["Cr", "2a", 0, 0, 0], ["Cr", "4g", 0.25, 0.7431, 0.25], ["Ta", "2d", 0, 0.5, 0], ["S", "4h", 0, 0.0405, 0.7662], ["S", "4h", 0, 0.4838, 0.7615], ["S", "8i", 0.2269, 0.2488, 0.9874]], "relaxed_in": "r²SCAN", "starting_structure": "a calculated one from the Materials Project"}, "values": {"electron_mass_mₑ": 0.71, "electron_masses_by_direction_mₑ": {"along b": 0.48, "along a": 0.63, "along c": 1.9}, "electron_density_of_states_mass_mₑ": 0.7, "effective_density_of_conduction_states_at_300_K_per_cm3": 1.5e+19, "distance_to_the_next_conduction_band_of_its_spin_eV": 0.04, "hole_mass_mₑ": 0.65, "hole_masses_by_direction_mₑ": {"along b": 0.32, "along c": 0.95, "along a": 2.3}, "hole_density_of_states_mass_mₑ": 0.9, "effective_density_of_valence_states_at_300_K_per_cm3": 2.2e+19, "distance_to_the_next_valence_band_of_its_spin_eV": 0.04}, "ground_state": {"method": "r²SCAN", "program": "dft", "energy_above_hull_meV_per_atom": 0, "magnetic_order": "antiferromagnetic"}, "notes_on_the_results": {"notes": ["The gap of these bands, 0.48 eV, is well under HSE06's, 0.94, but HSE06 can overstate the gaps of such compounds, so either may be the nearer.", "The real crystal may be a metal, without these band edges.", "The magnetic cell is twice as large as the crystal's primitive cell. That folds the bands, so the next band can be the same one, brought from another wavevector.", "The remaining notes are on the crystal's structure and ground state.", "The crystal's relaxation began in space group P222_1 with 28 atoms in the primitive cell, and ended within 0.03 Å of the higher symmetry of space group Pmna.", "Without a U, the gap in r²SCAN of a compound with moments on an open d shell can be several times too narrow."]}, "run_times": {"this_property": ["r²SCAN single point with band energies, 10 runs (56 atoms, 36 k-points, spin-polarised): from 3.9 min (bands at 85 k-points) to 18 min (bands at 160 k-points) on 16 vCPUs, summing to 81 min.", "BoltzTraP2, band interpolation and Boltzmann transport (56 atoms, 24 bands, 493 irreducible k-points): 10 s on 4 vCPUs (AMD EPYC).", "Together these used 22 vCPU-hours."]}}